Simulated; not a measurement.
{"formula": "LaFeO3", "space_group": "Pnma", "property": "formation and cohesive energy", "units": {"formation energy": "eV per atom", "cohesive energy": "eV per atom"}, "notes": ["The measured volume is a single paper's, mostly at room temperature, and other papers' can differ from it by 1 or 2%.", "These energies are for 0 K, without zero-point motion, and without spin–orbit coupling unless their method names it.", "The starting structure is a measured one from the Crystallography Open Database, with 20 atoms in the primitive cell.", "The ground states with a U are in r²SCAN+U (U = 2.5 eV on Fe) and PBE+U (U = 3.5 eV on Fe).", "Each ground state has the lowest of a few collinear magnetic orders, which needn't be the real crystal's.", "A method without structure_from relaxed the crystal itself. Its time sums all of its runs on this crystal, with any search of magnetic orders. A method with structure_from starts from that ground state, whose runs its time leaves out, and so does one with relaxed_again_from, which then relaxes the crystal by its own method. Runs on elements and free atoms, which many crystals share, are mostly left out too. Machines differ, so like runs' times can differ severalfold. K-points are counted before symmetry."], "notes_on_several_methods": [{"methods": ["LDA", "PBEsol", "optB88-vdW", "rev-vdW-DF2", "vdW-DF-cx", "vdW-DF3-opt2"], "note": "The ground state's runs didn't search the filling of the open d or f shell, so a state of lower energy, perhaps with a gap, may have been missed."}], "calculated": {"the local density approximation": [{"method": "LDA", "program": "our DFT code", "notes": ["Its PAW files were made for PBE, and in tests two programs' LDA formation energies typically differed by 0.01 eV per atom, and by 0.02 in oxides."], "values": {"formation energy": -2.717}, "magnetic_order": "ferromagnetic", "vCPU_hours": 4.9, "longest_run": "Our DFT code, LDA single point (20 atoms, 96 k-points, spin-polarised, light settings): 3.2 min on 16 vCPUs (Intel Xeon)", "notes_on_the_results": {"notes": ["Its relaxed structure has space group Imma."]}}], "GGAs": [{"method": "BLYP", "program": "our DFT code", "values": {"formation energy": -2.509}, "magnetic_order": "antiferromagnetic", "vCPU_hours": 2.6, "longest_run": "Our DFT code, BLYP relaxation (20 atoms, 150 k-points, spin-polarised, 8 steps): 1.9 min on 16 vCPUs (Intel Xeon)"}, {"method": "PBE", "program": "VASP 6.6.1", "values": {"formation energy": -2.401}, "magnetic_order": "antiferromagnetic"}, {"method": "PBE", "program": "our DFT code", "values": {"formation energy": -2.397}, "magnetic_order": "antiferromagnetic", "vCPU_hours": 2.3, "longest_run": "Our DFT code, PBE single point (40 atoms, 36 k-points, spin-polarised, light settings): 61 s on 4 vCPUs (Intel Xeon)"}, {"method": "PBEsol", "program": "our DFT code", "values": {"formation energy": -2.468}, "magnetic_order": "ferromagnetic", "vCPU_hours": 8.5, "longest_run": "Our DFT code, PBEsol relaxation (40 atoms, 100 k-points, spin-polarised, 10 steps): 6.8 min on 16 vCPUs (AMD EPYC)", "notes_on_the_results": {"notes": ["Its relaxed structure has space group Imma.", "Its formation energy is from double hcp La (space group P6_3/mmc), hcp Fe (space group P6_3/mmc, antiferromagnetic in PBEsol, unlike the real metal; PBEsol puts this form 37 meV per atom lower than bcc Fe) and O₂ molecules."]}}, {"method": "PBEsol", "program": "VASP 6.6.1", "values": {"formation energy": -2.476}, "magnetic_order": "ferromagnetic", "notes_on_the_results": {"notes": ["Its formation energy is from double hcp La (space group P6_3/mmc), hcp Fe (space group P6_3/mmc, antiferromagnetic in PBEsol, unlike the real metal; PBEsol puts this form 36 meV per atom lower than bcc Fe) and O₂ molecules."]}}, {"method": "revPBE", "program": "our DFT code", "values": {"formation energy": -2.259}, "magnetic_order": "antiferromagnetic", "vCPU_hours": 2.9, "longest_run": "Our DFT code, revPBE single point with band energies (20 atoms, 150 k-points, bands at 171 k-points, spin-polarised): 93 s on 16 vCPUs (AMD EPYC)"}, {"method": "RPBE", "program": "our DFT code", "values": {"formation energy": -2.251}, "magnetic_order": "antiferromagnetic", "vCPU_hours": 2.5, "longest_run": "Our DFT code, RPBE single point (40 atoms, 45 k-points, spin-polarised, light settings): 62 s on 16 vCPUs (Intel Xeon)"}], "GGAs with dispersion forces": [{"method": "BEEF-vdW", "program": "VASP 6.6.1", "values": {"formation energy": -2.468}, "magnetic_order": "antiferromagnetic"}, {"method": "PBE+D3", "program": "our DFT code", "values": {"formation energy": -2.467}, "magnetic_order": "antiferromagnetic", "vCPU_hours": 2.7, "longest_run": "Our DFT code, PBE+D3 single point (40 atoms, 48 k-points, spin-polarised, light settings): 83 s on 16 vCPUs (Intel Xeon)"}, {"method": "revPBE+D3", "program": "our DFT code", "values": {"formation energy": -2.396}, "magnetic_order": "antiferromagnetic", "vCPU_hours": 3.2, "longest_run": "Our DFT code, revPBE+D3 relaxation (20 atoms, 180 k-points, spin-polarised, 6 steps): 1.9 min on 16 vCPUs (AMD EPYC)"}, {"method": "vdW-DF-cx", "program": "VASP 6.6.1", "values": {"formation energy": -2.557}, "magnetic_order": "ferromagnetic", "notes_on_the_results": {"notes": ["Its relaxed structure has space group Imma, to within 0.1 Å."]}}, {"method": "vdW-DF2", "program": "VASP 6.6.1", "values": {"formation energy": -2.731}, "magnetic_order": "antiferromagnetic"}, {"method": "vdW-DF3-opt2", "program": "VASP 6.6.1", "values": {"formation energy": -2.625}, "magnetic_order": "ferromagnetic"}], "meta-GGAs": [{"method": "LAK", "program": "VASP 6.6.1", "values": {"formation energy": -2.858}, "magnetic_order": "antiferromagnetic", "notes_on_the_results": {"notes": ["Its formation energy is from double hcp La (space group P6_3/mmc, antiferromagnetic in LAK, unlike the real metal), ferromagnetic bcc Fe (space group Im-3m) and O₂ molecules."]}}, {"method": "r²SCAN", "program": "our DFT code", "values": {"formation energy": -2.79, "cohesive energy": 6.21}, "magnetic_order": "antiferromagnetic", "vCPU_hours": 1.6, "H100_GPU_hours": 0.00098, "longest_run": "Our DFT code, r²SCAN single point (40 atoms, 45 k-points, spin-polarised, light settings): 29 s on 16 vCPUs (Intel Xeon)"}, {"method": "r²SCAN", "program": "VASP 6.6.1", "values": {"formation energy": -2.801, "cohesive energy": 6.2}, "magnetic_order": "antiferromagnetic"}, {"method": "r²SCAN", "program": "ABINIT 10.8.3", "notes": ["With this program's PAW files, the formation energies of some oxides, nitrides and fluorides lay 0.04 to 0.07 eV per atom from another program's in tests."], "values": {"formation energy": -2.772}, "magnetic_order": "antiferromagnetic"}, {"method": "r²SCAN+D3", "program": "our DFT code", "values": {"formation energy": -2.828}, "magnetic_order": "antiferromagnetic", "vCPU_hours": 2.4, "longest_run": "Our DFT code, r²SCAN+D3 single point with band energies (20 atoms, 150 k-points, bands at 92 k-points, spin-polarised): 2.1 min on 16 vCPUs (Intel Xeon)"}, {"method": "r²SCAN+D4", "program": "our DFT code", "values": {"formation energy": -2.841}, "magnetic_order": "antiferromagnetic", "vCPU_hours": 2.4, "longest_run": "Our DFT code, r²SCAN+D4 single point with band energies (20 atoms, 150 k-points, bands at 92 k-points, spin-polarised): 76 s on 16 vCPUs (Intel Xeon)"}, {"method": "r²SCAN+rVV10", "program": "our DFT code", "values": {"formation energy": -2.854, "cohesive energy": 6.39}, "magnetic_order": "antiferromagnetic", "vCPU_hours": 2.1, "longest_run": "Our DFT code, r²SCAN+rVV10 single point with band energies (20 atoms, 150 k-points, bands at 64 k-points, spin-polarised): 40 s on 16 vCPUs (Intel Xeon)"}], "functionals with a Hubbard U": [{"method": "PBE+U", "program": "our DFT code", "is_fitted_to_such_measurements": true, "notes": ["The reference energies of O₂, F₂, Cl₂ and each metal with a U, and most values of U, were fitted to measured formation enthalpies, which may have included this crystal's."], "values": {"formation energy": -2.762}, "magnetic_order": "antiferromagnetic", "vCPU_hours": 1.8, "longest_run": "Our DFT code, PBE+U single point (40 atoms, 32 k-points, spin-polarised, light settings): 55 s on 4 vCPUs (Intel Xeon)"}, {"method": "r²SCAN+U", "program": "our DFT code", "is_fitted_to_such_measurements": true, "notes": ["The reference energies of O₂, F₂, Cl₂ and each metal with a U, and most values of U, were fitted to measured formation enthalpies, which may have included this crystal's."], "values": {"formation energy": -2.848}, "magnetic_order": "antiferromagnetic", "vCPU_hours": 1.2, "H100_GPU_hours": 0.00092, "longest_run": "Our DFT code, r²SCAN+U single point (40 atoms, 12 k-points, spin-polarised, light settings): 1.7 min on 4 vCPUs (AMD EPYC 7R43)"}], "hybrid functionals": [{"method": "B3LYP", "program": "our DFT code", "values": {"formation energy": -2.822}, "magnetic_order": "antiferromagnetic", "vCPU_hours": 5.1, "H100_GPU_hours": 0.00098, "longest_run": "Our DFT code, B3LYP single point (20 atoms, 24 k-points, spin-polarised): 3.0 min on 16 vCPUs (AMD EPYC)"}, {"method": "HSE06", "program": "our DFT code", "values": {"formation energy": -2.734}, "magnetic_order": "antiferromagnetic", "vCPU_hours": 4.4, "H100_GPU_hours": 0.00098, "longest_run": "Our DFT code, HSE06 single point (20 atoms, 24 k-points, spin-polarised): 2.0 min on 16 vCPUs (AMD EPYC)"}, {"method": "HSE06+D3", "program": "our DFT code", "values": {"formation energy": -2.813}, "magnetic_order": "antiferromagnetic", "vCPU_hours": 5.5, "longest_run": "Our DFT code, HSE06+D3 single point (20 atoms, 24 k-points, spin-polarised): 2.5 min on 16 vCPUs (AMD EPYC)"}, {"method": "HSEsol", "program": "our DFT code", "values": {"formation energy": -2.811}, "magnetic_order": "antiferromagnetic", "vCPU_hours": 12, "H100_GPU_hours": 0.00098, "longest_run": "Our DFT code, HSEsol relaxation (20 atoms, 24 k-points, spin-polarised, 6 steps): 13 min on 16 vCPUs (Intel Xeon)"}, {"method": "PBE0", "program": "our DFT code", "values": {"formation energy": -2.76}, "magnetic_order": "antiferromagnetic", "vCPU_hours": 6.3, "H100_GPU_hours": 0.00098, "longest_run": "Our DFT code, PBE0 single point (20 atoms, 24 k-points, spin-polarised): 5.9 min on 16 vCPUs (Intel Xeon)"}, {"method": "r²SCAN0", "program": "our DFT code", "values": {"formation energy": -3.028}, "magnetic_order": "antiferromagnetic", "vCPU_hours": 6.5, "H100_GPU_hours": 0.00098, "longest_run": "Our DFT code, r²SCAN0 single point (20 atoms, 24 k-points, spin-polarised): 6.2 min on 16 vCPUs (Intel Xeon)"}, {"method": "r²SCANh", "program": "our DFT code", "values": {"formation energy": -2.885}, "magnetic_order": "antiferromagnetic", "vCPU_hours": 5.0, "H100_GPU_hours": 0.00098, "longest_run": "Our DFT code, r²SCANh single point (20 atoms, 24 k-points, spin-polarised): 2.7 min on 16 vCPUs (AMD EPYC)"}]}, "without_a_value": [{"methods": ["AM05 in VASP"], "why": "It ran, and gave no value of this that we count. Its report says: Elemental O couldn't be calculated in AM05, so there is no formation energy."}, {"methods": ["optB86b-vdW in VASP"], "why": "It ran, and gave no value of this that we count. Its report says: Elemental Fe couldn't be calculated in optB86b-vdW, so there is no formation energy."}, {"methods": ["rVV10 in VASP"], "why": "It gave no result. The electrons did not reach self-consistency."}, {"methods": ["SCAN in VASP"], "why": "Our set-up doesn't run it."}, {"methods": ["revTPSS in VASP"], "why": "It gave no result. The electrons settled in another state when the bands were calculated."}, {"methods": ["MS2 in VASP"], "why": "It gave no result. It was stopped before it finished."}, {"methods": ["r²SCAN-L in VASP"], "why": "Our set-up doesn't run it."}, {"methods": ["OFR2 in VASP"], "why": "Our set-up doesn't run it."}]}